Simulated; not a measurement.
{"formula": "C16H17ClO2Sn", "space_group": "Cc", "property": "surface energy and band edges", "of": {"face": "(1 0 0)", "terminations": ["H (out of HC), with H (out of HC) at 0.69 Å, C at 0.94 Å, 2 H (out of 3 H) at 1.40 Å, H2C (out of H2C2) at 1.86 Å, H at 2.06 Å, 2 C (out of HC2) at 2.68 Å and SnHC2O at 3.73 Å beneath it as cut", "H, with H (out of HC2) at 0.44 Å, C at 0.95 Å, C (out of H2C2) at 1.20 Å, H (out of 3 H) at 1.74 Å, C at 1.94 Å, C (out of HC) at 2.44 Å, H at 2.62 Å, C (out of HC) at 3.18 Å and HC at 3.44 Å beneath it as cut"]}, "method": {"name": "r²SCAN+rVV10 on a slab", "program": "dft"}, "notes": ["The cut isn't flat, but goes round some atoms.", "The cut breaks no bond between nearest neighbours.", "The slab's two sides differ, so its energy and stress are their means, and any pair of numbers is in the order of the terminations.", "The slab is bare and stoichiometric. A learned potential (PET-OMat) chose its cut.", "The values leave out spin–orbit coupling.", "The remaining notes are on the crystal's structure and ground state.", "The gap in r²SCAN+rVV10 is typically 20 to 30% too narrow, by our tests."], "caution": "Some of these results are doubtful; see the notes after them.", "values": {"mean_surface_energy_J_per_m2": null, "ionisation_energy_eV": null, "electron_affinity_eV": null}, "structure": {"cell": {"a": 11.899, "b": 12.24, "c": 10.725, "beta": 94.64}, "sites": [["Sn", "4a", 0.0041, 0.0581, -0.0009], ["H", "4a", -0.0244, 0.2138, 0.5441], ["H", "4a", 0.0021, 0.4353, 0.3574], ["H", "4a", 0.0522, 0.3429, 0.9168], ["H", "4a", 0.0894, 0.4825, 0.0835], ["H", "4a", 0.1446, 0.1052, 0.4553], ["H", "4a", 0.1617, 0.1489, 0.2262], ["H", "4a", 0.1602, 0.3043, 0.3731], ["H", "4a", 0.2012, 0.0213, 0.5781], ["H", "4a", 0.1988, 0.0375, 0.7989], ["H", "4a", 0.1992, 0.2973, 0.7762], ["H", "4a", 0.2601, 0.118, 0.9226], ["H", "4a", 0.2735, 0.4259, 0.6088], ["H", "4a", 0.3184, 0.0106, 0.3916], ["H", "4a", 0.3494, 0.0835, 0.6874], ["H", "4a", 0.3526, 0.2342, 0.536], ["H", "4a", 0.3419, 0.3109, 0.0988], ["H", "4a", 0.3849, 0.3884, 0.8012], ["C", "4a", 0.0062, 0.1948, 0.1218], ["C", "4a", 0.0031, 0.3683, 0.2915], ["C", "4a", 0.0926, 0.2071, 0.2169], ["C", "4a", 0.0916, 0.2938, 0.3009], ["C", "4a", 0.1326, 0.3843, 0.9279], ["C", "4a", 0.1628, 0.0205, 0.482], ["C", "4a", 0.1536, 0.4626, 0.0209], ["C", "4a", 0.2156, 0.3589, 0.8484], ["C", "4a", 0.239, 0.0343, 0.8939], ["C", "4a", 0.2576, 0.4851, 0.5342], ["C", "4a", 0.32, 0.4108, 0.862], ["C", "4a", 0.3418, 0.4893, 0.9553], ["C", "4a", 0.4175, 0.1424, 0.696], ["C", "4a", 0.4194, 0.228, 0.6111], ["C", "4a", 0.4277, 0.2839, 0.1264], ["C", "4a", 0.478, 0.3618, 0.2261], ["O", "4a", 0.0042, 0.0446, 0.6919], ["O", "4a", 0.4876, 0.3294, 0.3385], ["Cl", "4a", 0.42, 0.1447, 0.1745]], "relaxed_in": "r²SCAN+rVV10", "starting_structure": "a measured one from the Crystallography Open Database", "slab": {"atoms": 222, "thickness_A": 17.8, "surface_cell": {"a": 10.73, "b": 12.24, "gamma": 90.0}}}, "ground_state": {"method": "r²SCAN+rVV10", "program": "dft", "energy_above_hull_meV_per_atom": 209, "magnetic_order": "none"}, "notes_on_the_results": {"notes": ["As cut, the slab has an electric field inside, from a polar cut or from charge that passes between its sides, and it wasn't relaxed. Another termination of this face needn't have one. Such a field tilts a slab's levels, and makes its energy depend on its thickness. So its figures are unreliable, and none is given as a value.", "The remaining notes are on the crystal's structure and ground state.", "Its volume ends 8% smaller than in the measured structure from which it began. The calculation leaves out thermal and zero-point expansion."], "on_the_method": {"known_error": "None applies, since it gives no value."}}, "run_times": {"this_property": ["The learned potential PET-OMat, first guess at the structure, which DFT may not use (74 atoms): 34 s on 4 vCPUs (Intel Xeon).", "The learned potential PET-OMat, screening and relaxations of candidate slabs, 8 runs: from 8 s (at most 128 atoms) to 17 min (at most 200 atoms, 8 faces) on 16 vCPUs (AMD EPYC), summing to 44 min.", "r²SCAN+rVV10 single point, 12 runs: from 13 s (74 atoms, 16 k-points) to 10 min (222 atoms, 49 k-points, cell with vacuum) on 16 vCPUs (AMD EPYC), summing to 21 min.", "r²SCAN+rVV10 relaxation in a fixed cell, 2 runs (4 k-points, cell with vacuum): 89 s (148 atoms, 11 steps) and 4.2 min (222 atoms, 19 steps) on 16 vCPUs (AMD EPYC).", "r²SCAN+rVV10 single point with band energies, 3 runs: from 11 s (74 atoms, 8 k-points, bands at 1 k-point) to 2.6 min (222 atoms, 4 k-points, bands at 14 k-points, cell with vacuum) on 16 vCPUs (AMD EPYC), summing to 3.0 min.", "HSE06 single point with band energies (74 atoms, 8 k-points, bands at 2 k-points): 38 s on 32 vCPUs (AMD EPYC).", "HSE06 single point (148 atoms, 4 k-points, cell with vacuum): 3.4 min on 16 vCPUs (AMD EPYC).", "Together these used 21 vCPU-hours.", "These runs were for 4 cuts of its faces together."]}}